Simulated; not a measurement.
{"material": "amorphous HfMgO₃ on monolayer WSe₂", "family": "amorphous insulators on monolayer channels", "design": {"channel": "WSe2", "host": "Hf", "guest": "Mg", "share": 0.5, "nitrogen": 0}, "what": "one periodic stack of amorphous HfMgO₃ and monolayer WSe₂, with two interfaces", "formula": "Hf26Mg26W12H8O82Se24", "method": "A stack is periodic, with one perfect trigonal prismatic sheet of 12 formula units between the two faces of a film of the insulator. The film was melted and quenched alone by the learned potential PET-MAD, with every mass set to 25 u, and four hydrogens on each face, which extra anions balance (two H₂O in an oxide). Restraints kept it within 21 Å, the anions apart, and each hydrogen on an anion near its face. That potential, with D3's dispersion, laid the sheet on the film and set the stack's height. Then r²SCAN+rVV10 relaxed its atoms for up to about eight steps at Γ, and r²SCAN at one other k-point lined up the sheet and the film's middle by the potentials at their atoms. The insulator's edges are medians over 6 cells of the glass alone, which PET-MAD quenched and r²SCAN relaxed. They are from PBE0 with 1/ε∞ of exact exchange, in one snapshot of PET-MAD's zero-point and 300 K vibrations. The sheet is cut from the 2H crystal, as r²SCAN+rVV10 relaxes that. Its edges are the free sheet's in HSE06, each moved as spin–orbit coupling moves r²SCAN's. The code is our DFT code, but for the crystal, the spin–orbit shifts and the glass's ε∞, which are VASP's.", "check_against_measurements": {"summary": "This method failed its check, against 20 barriers for holes by photoemission on MoS₂ and WS₂ of one or more layers. A change of insulator was 1.31 eV off (root mean square), where 0.5 was allowed and predicting no change gives 1.28. The values were 1.0 eV off, and the worst, one each of TiO₂ and ZnO, 2.5 eV. Three changes of channel on silica were 0.95 eV off, against 0.57. Six conduction edges by internal photoemission were from 0.4 eV too low to 1.4 eV too high. These figures are from before hydrogen was tethered to the anions in the melt. The channel's gap, which the barrier for electrons subtracts, is unchecked, as are the density, the permittivity and the bonds.", "properties": {}}, "caveats": ["The barriers rest on the dipoles of the film's faces, which the potential and the assumed amount of hydrogen set, and the standard errors leave that out. The potential feels no long-range field, and nothing keeps a film unpolarised. So a stack's barriers are for the film's middle, between faces whose own can differ by 2 eV. An insulator that is grown on a sheet may meet it quite differently, and its screening of the sheet's gap isn't included.", "A stack has a gap if r²SCAN gives it over 0.3 eV at its one k-point. The others are averaged in, and the mean is unsound if they are the majority.", "By our own rule, a cell is partly crystallised if its cations' strongest Bragg peak is over half a perfect crystal's. Glassy ones have 0.15 to 0.4 of it, and some lie between.", "The hybrid's gaps of these glasses can miss those of real films by about 2 eV either way. Silica's is 9.9 eV against a measured 8.9 (Afanas'ev and Stesmans, 2000).", "The quick quench leaves defects in some films, such as molecules of water, or silicon with under four anions."], "this_stack": {"electron_barrier_ev": 2.009, "hole_barrier_ev": 2.396, "r2scan_gap_at_one_k_point_ev": 2.195}, "mean_of_all_stacks": {"electron_barrier_ev": 2.157, "hole_barrier_ev": 2.246, "percent_with_a_gap": 100.0}, "partly_crystallised": false, "strongest_bragg_peak_of_the_cations": 0.234, "closest_pair_across_without_hydrogen": {"atoms": "Se–O", "angstrom": 3.04}, "hydrogens_on_no_anion": 0, "oxygens_with_two_or_more_hydrogens": 1, "quench_ps": 14.7, "structure_from_learned_potential": {"lattice_angstrom": [[11.424, 0.0, 0.0], [-5.712, 9.894, 0.0], [0.0, 0.0, 23.988]], "sites_fractional": [["W", 0.1348, 0.6341, 0.0629], ["Se", 0.8004, 0.3014, 0.9931], ["Se", 0.8009, 0.2999, 0.1313], ["W", 0.3002, 0.9667, 0.0627], ["Se", 0.9682, 0.6337, 0.9941], ["Se", 0.9677, 0.6342, 0.1323], ["W", 0.1325, 0.1321, 0.0627], ["Se", 0.8, 0.7985, 0.9932], ["Se", 0.8008, 0.8016, 0.1318], ["W", 0.3004, 0.468, 0.0632], ["Se", 0.9674, 0.1332, 0.9923], ["Se", 0.9657, 0.133, 0.1312], ["W", 0.4647, 0.7981, 0.0617], ["Se", 0.1349, 0.468, 0.9933], ["Se", 0.1328, 0.4663, 0.1321], ["W", 0.4654, 0.2977, 0.0644], ["Se", 0.1338, 0.9665, 0.993], ["Se", 0.1335, 0.9668, 0.1322], ["W", 0.6329, 0.6343, 0.0633], ["Se", 0.3003, 0.2999, 0.9955], ["Se", 0.2981, 0.2996, 0.1326], ["W", 0.8009, 0.9664, 0.0617], ["Se", 0.4669, 0.6321, 0.993], ["Se", 0.4667, 0.6346, 0.1324], ["W", 0.6331, 0.1341, 0.0621], ["Se", 0.2995, 0.8003, 0.9927], ["Se", 0.3009, 0.8004, 0.132], ["W", 0.8012, 0.467, 0.0633], ["Se", 0.4663, 0.134, 0.9934], ["Se", 0.4671, 0.1317, 0.1328], ["W", 0.9677, 0.8007, 0.0627], ["Se", 0.6306, 0.4642, 0.9962], ["Se", 0.634, 0.4675, 0.1327], ["W", 0.9674, 0.3004, 0.0621], ["Se", 0.6331, 0.9667, 0.9928], ["Se", 0.6319, 0.9643, 0.1294], ["O", 0.4163, 0.2492, 0.4053], ["Hf", 0.0365, 0.6882, 0.5354], ["O", 0.7149, 0.1875, 0.3988], ["O", 0.5229, 0.0451, 0.7618], ["Mg", 0.7594, 0.239, 0.6341], ["Hf", 0.5635, 0.9684, 0.6815], ["Mg", 0.1274, 0.7825, 0.3761], ["O", 0.8436, 0.1488, 0.494], ["O", 0.6981, 0.2895, 0.3065], ["Hf", 0.3212, 0.5358, 0.396], ["O", 0.0392, 0.2908, 0.7174], ["Mg", 0.1879, 0.8175, 0.6657], ["Mg", 0.9562, 0.0879, 0.7315], ["O", 0.9841, 0.7795, 0.6773], ["O", 0.1956, 0.4954, 0.6232], ["O", 0.9008, 0.942, 0.4652], ["O", 0.8764, 0.8211, 0.831], ["Hf", 0.542, 0.4333, 0.4447], ["O", 0.833, 0.031, 0.8003], ["Hf", 0.3664, 0.6513, 0.6535], ["Hf", 0.5755, 0.2457, 0.7366], ["O", 0.5705, 0.8202, 0.6355], ["O", 0.0756, 0.0223, 0.7789], ["O", 0.2942, 0.0428, 0.8519], ["O", 0.698, 0.4362, 0.4105], ["O", 0.2916, 0.3272, 0.6221], ["Mg", 0.5367, 0.1715, 0.356], ["O", 0.7495, 0.366, 0.6898], ["O", 0.6469, 0.0583, 0.6019], ["O", 0.4866, 0.5853, 0.6838], ["O", 0.3651, 0.8252, 0.6774], ["O", 0.257, 0.6688, 0.3759], ["Mg", 0.2307, 0.0044, 0.5518], ["O", 0.5328, 0.4139, 0.5287], ["O", 0.1491, 0.7679, 0.4646], ["O", 0.5257, 0.7502, 0.3087], ["Hf", 0.0686, 0.2819, 0.3565], ["O", 0.3771, 0.8119, 0.8329], ["Mg", 0.8284, 0.4008, 0.3669], ["O", 0.1667, 0.7123, 0.5966], ["O", 0.9722, 0.5925, 0.3847], ["Mg", 0.6985, 0.0771, 0.787], ["O", 0.9001, 0.6142, 0.7733], ["O", 0.1995, 0.9837, 0.636], ["O", 0.7776, 0.1183, 0.235], ["O", 0.0977, 0.1209, 0.6709], ["Hf", 0.63, 0.7192, 0.3663], ["Mg", 0.3217, 0.307, 0.5362], ["O", 0.8429, 0.9082, 0.6934], ["O", 0.9395, 0.0927, 0.3241], ["Mg", 0.837, 0.6252, 0.418], ["Mg", 0.2331, 0.109, 0.4243], ["O", 0.7302, 0.6556, 0.7272], ["O", 0.4107, 0.1904, 0.2989], ["Mg", 0.7265, 0.4852, 0.5566], ["Mg", 0.7379, 0.9675, 0.5723], ["Mg", 0.2047, 0.5077, 0.5367], ["O", 0.1163, 0.2271, 0.8384], ["Hf", 0.842, 0.5788, 0.6805], ["Mg", 0.0401, 0.5195, 0.6218], ["O", 0.4404, 0.5959, 0.5772], ["O", 0.3185, 0.6595, 0.4904], ["Hf", 0.7254, 0.5797, 0.8099], ["Hf", 0.6762, 0.0237, 0.4436], ["O", 0.7879, 0.5947, 0.8873], ["O", 0.5919, 0.6562, 0.8104], ["Hf", 0.3378, 0.9449, 0.7969], ["O", 0.9397, 0.3187, 0.6085], ["Hf", 0.9913, 0.9344, 0.6292], ["O", 0.1716, 0.8156, 0.7565], ["O", 0.6896, 0.5724, 0.6249], ["O", 0.3828, 0.1883, 0.5856], ["Hf", 0.6822, 0.7352, 0.6583], ["O", 0.3874, 0.3382, 0.8679], ["Hf", 0.3079, 0.1789, 0.6654], ["Hf", 0.9426, 0.9603, 0.3821], ["Mg", 0.8809, 0.3224, 0.5289], ["O", 0.03, 0.864, 0.5547], ["Mg", 0.7385, 0.8384, 0.7766], ["O", 0.6161, 0.8798, 0.5082], ["Hf", 0.5223, 0.135, 0.5751], ["O", 0.1988, 0.1241, 0.503], ["O", 0.4906, 0.7276, 0.4138], ["O", 0.0307, 0.5052, 0.5135], ["O", 0.108, 0.947, 0.3822], ["Hf", 0.4348, 0.8401, 0.3486], ["Mg", 0.4848, 0.4607, 0.7386], ["O", 0.5839, 0.8532, 0.7484], ["Mg", 0.343, 0.8403, 0.4797], ["O", 0.0023, 0.5335, 0.6991], ["Hf", 0.0202, 0.1327, 0.5003], ["O", 0.125, 0.4187, 0.4187], ["O", 0.7282, 0.947, 0.3805], ["O", 0.2587, 0.3889, 0.3321], ["O", 0.5576, 0.0219, 0.3145], ["O", 0.7367, 0.2676, 0.7903], ["O", 0.2959, 0.3252, 0.7531], ["Hf", 0.2536, 0.17, 0.8082], ["Hf", 0.502, 0.6761, 0.5015], ["O", 0.1384, 0.3145, 0.5384], ["O", 0.6529, 0.6564, 0.4581], ["O", 0.3879, 0.987, 0.5301], ["O", 0.2777, 0.8691, 0.321], ["Mg", 0.9699, 0.0337, 0.8439], ["O", 0.0827, 0.1611, 0.4157], ["O", 0.3219, 0.5192, 0.8408], ["O", 0.8983, 0.5586, 0.6012], ["Mg", 0.0833, 0.6216, 0.7704], ["Hf", 0.1756, 0.3942, 0.7899], ["Mg", 0.4908, 0.46, 0.6173], ["O", 0.7027, 0.2967, 0.5564], ["Mg", 0.8341, 0.785, 0.5134], ["O", 0.8497, 0.6258, 0.5005], ["Hf", 0.4329, 0.6924, 0.7973], ["Hf", 0.7642, 0.1281, 0.3158], ["O", 0.4767, 0.9519, 0.422], ["O", 0.825, 0.7611, 0.3649], ["O", 0.9295, 0.3191, 0.3303], ["O", 0.5859, 0.3975, 0.7865], ["Hf", 0.8945, 0.344, 0.7385], ["O", 0.514, 0.1227, 0.6614], ["O", 0.0302, 0.4433, 0.8006], ["O", 0.4974, 0.3405, 0.6826], ["O", 0.7636, 0.1372, 0.7046], ["Mg", 0.0998, 0.575, 0.4349], ["O", 0.7906, 0.8259, 0.5875], ["O", 0.5071, 0.5165, 0.3669], ["O", 0.3515, 0.1227, 0.7461], ["O", 0.9611, 0.0825, 0.583], ["Mg", 0.0021, 0.8264, 0.7625], ["O", 0.3753, 0.4668, 0.4653], ["O", 0.2869, 0.5913, 0.7394], ["Mg", 0.3977, 0.3351, 0.3329], ["Hf", 0.0924, 0.2787, 0.6267], ["H", 0.691, 0.3115, 0.2686], ["H", 0.6955, 0.0673, 0.2141], ["H", 0.4236, 0.1763, 0.2605], ["H", 0.2998, 0.9549, 0.3046], ["H", 0.8674, 0.7736, 0.8661], ["H", 0.3687, 0.3157, 0.9073], ["H", 0.7516, 0.5323, 0.9179], ["H", 0.3711, 0.417, 0.862]]}, "structure_after_r2scan": {"lattice_angstrom": [[11.424, 0.0, 0.0], [-5.712, 9.894, 0.0], [0.0, 0.0, 23.988]], "sites_fractional": [["W", 0.1028, 0.5747, 0.0606], ["Se", 0.7684, 0.242, 0.99], ["Se", 0.7694, 0.2431, 0.1292], ["W", 0.2687, 0.9081, 0.0602], ["Se", 0.9376, 0.5759, 0.9915], ["Se", 0.9351, 0.5746, 0.1299], ["W", 0.1007, 0.0738, 0.0601], ["Se", 0.7683, 0.742, 0.9909], ["Se", 0.7684, 0.7422, 0.1301], ["W", 0.2685, 0.4087, 0.0604], ["Se", 0.935, 0.0741, 0.9895], ["Se", 0.9351, 0.0754, 0.1298], ["W", 0.4346, 0.7409, 0.0599], ["Se", 0.1027, 0.4088, 0.9903], ["Se", 0.1013, 0.4072, 0.1301], ["W", 0.4346, 0.2403, 0.0609], ["Se", 0.1017, 0.9076, 0.9904], ["Se", 0.1018, 0.9083, 0.13], ["W", 0.6014, 0.5752, 0.0604], ["Se", 0.2677, 0.241, 0.9914], ["Se", 0.2672, 0.2407, 0.13], ["W", 0.769, 0.9088, 0.0602], ["Se", 0.4352, 0.5746, 0.9903], ["Se", 0.4349, 0.5752, 0.1301], ["W", 0.6021, 0.0755, 0.06], ["Se", 0.2684, 0.7414, 0.9903], ["Se", 0.2691, 0.7417, 0.13], ["W", 0.7683, 0.4085, 0.0599], ["Se", 0.4351, 0.0748, 0.9905], ["Se", 0.4355, 0.0742, 0.1303], ["W", 0.935, 0.7418, 0.0604], ["Se", 0.5992, 0.407, 0.9913], ["Se", 0.602, 0.4083, 0.1301], ["W", 0.9354, 0.2416, 0.0597], ["Se", 0.6017, 0.9083, 0.9903], ["Se", 0.6011, 0.9075, 0.1291], ["O", 0.4239, 0.2666, 0.4049], ["Hf", 0.0457, 0.7041, 0.5362], ["O", 0.7277, 0.2036, 0.397], ["O", 0.5285, 0.0616, 0.763], ["Mg", 0.7663, 0.2548, 0.6353], ["Hf", 0.5691, 0.9847, 0.6828], ["Mg", 0.1372, 0.7976, 0.376], ["O", 0.8528, 0.1669, 0.4945], ["O", 0.7114, 0.3042, 0.3031], ["Hf", 0.3299, 0.5501, 0.3946], ["O", 0.045, 0.3059, 0.7195], ["Mg", 0.1936, 0.8326, 0.6668], ["Mg", 0.9633, 0.1029, 0.7332], ["O", 0.9907, 0.7956, 0.6786], ["O", 0.2036, 0.5104, 0.6258], ["O", 0.9087, 0.9585, 0.4661], ["O", 0.8819, 0.8329, 0.8363], ["Hf", 0.5519, 0.45, 0.444], ["O", 0.8372, 0.0438, 0.8016], ["Hf", 0.3732, 0.6685, 0.6556], ["Hf", 0.5826, 0.2628, 0.7376], ["O", 0.5777, 0.8368, 0.6367], ["O", 0.0781, 0.035, 0.7808], ["O", 0.3021, 0.0612, 0.8532], ["O", 0.706, 0.4505, 0.4081], ["O", 0.2986, 0.3422, 0.6224], ["Mg", 0.5512, 0.1907, 0.3543], ["O", 0.7567, 0.3827, 0.691], ["O", 0.6532, 0.0738, 0.6027], ["O", 0.4939, 0.6007, 0.684], ["O", 0.3708, 0.8417, 0.6794], ["O", 0.2665, 0.6848, 0.3756], ["Mg", 0.2392, 0.0211, 0.5521], ["O", 0.5424, 0.4319, 0.5284], ["O", 0.1589, 0.7841, 0.4654], ["O", 0.5355, 0.7662, 0.3085], ["Hf", 0.0782, 0.2966, 0.3553], ["O", 0.3844, 0.8312, 0.8352], ["Mg", 0.8406, 0.4157, 0.3647], ["O", 0.176, 0.7271, 0.5978], ["O", 0.9829, 0.6061, 0.3849], ["Mg", 0.7035, 0.092, 0.789], ["O", 0.9048, 0.63, 0.7761], ["O", 0.2074, 0.9993, 0.6365], ["O", 0.7678, 0.0955, 0.2347], ["O", 0.1057, 0.1365, 0.6727], ["Hf", 0.6397, 0.7352, 0.3662], ["Mg", 0.3298, 0.3233, 0.5363], ["O", 0.8498, 0.9256, 0.6936], ["O", 0.9491, 0.1057, 0.3238], ["Mg", 0.8471, 0.6386, 0.4177], ["Mg", 0.2416, 0.1263, 0.4248], ["O", 0.7388, 0.6772, 0.7293], ["O", 0.4251, 0.209, 0.2976], ["Mg", 0.7352, 0.5023, 0.5577], ["Mg", 0.7424, 0.9808, 0.573], ["Mg", 0.2159, 0.5268, 0.5392], ["O", 0.1206, 0.2422, 0.8401], ["Hf", 0.8484, 0.5951, 0.6818], ["Mg", 0.0478, 0.5353, 0.6238], ["O", 0.4463, 0.6127, 0.5772], ["O", 0.3261, 0.674, 0.4896], ["Hf", 0.7295, 0.5976, 0.8125], ["Hf", 0.6872, 0.0412, 0.4438], ["O", 0.7681, 0.5723, 0.8909], ["O", 0.5991, 0.6758, 0.8136], ["Hf", 0.3442, 0.9624, 0.7982], ["O", 0.9472, 0.3342, 0.6101], ["Hf", 0.9992, 0.951, 0.6301], ["O", 0.1774, 0.8316, 0.7586], ["O", 0.6969, 0.5879, 0.6266], ["O", 0.3917, 0.2051, 0.5859], ["Hf", 0.689, 0.7516, 0.6589], ["O", 0.3939, 0.353, 0.8674], ["Hf", 0.3157, 0.1942, 0.6658], ["Hf", 0.9519, 0.9755, 0.3829], ["Mg", 0.8904, 0.3393, 0.5303], ["O", 0.038, 0.879, 0.5556], ["Mg", 0.7434, 0.8534, 0.7763], ["O", 0.624, 0.8948, 0.5078], ["Hf", 0.5307, 0.1516, 0.5756], ["O", 0.2069, 0.1405, 0.5034], ["O", 0.4991, 0.7421, 0.4134], ["O", 0.0409, 0.5214, 0.5147], ["O", 0.1174, 0.9629, 0.3831], ["Hf", 0.4451, 0.8563, 0.3493], ["Mg", 0.4892, 0.4758, 0.7394], ["O", 0.5875, 0.8671, 0.7494], ["Mg", 0.3533, 0.857, 0.4801], ["O", 0.0092, 0.5508, 0.701], ["Hf", 0.0287, 0.1502, 0.5007], ["O", 0.1335, 0.4342, 0.4167], ["O", 0.7373, 0.9624, 0.3811], ["O", 0.2675, 0.4022, 0.3308], ["O", 0.5672, 0.0379, 0.3155], ["O", 0.7431, 0.2837, 0.7919], ["O", 0.3017, 0.3422, 0.7555], ["Hf", 0.257, 0.1847, 0.8093], ["Hf", 0.5095, 0.6909, 0.5008], ["O", 0.1468, 0.3321, 0.5389], ["O", 0.6613, 0.6717, 0.4577], ["O", 0.3976, 0.0043, 0.53], ["O", 0.2881, 0.8863, 0.3213], ["Mg", 0.9735, 0.0484, 0.8462], ["O", 0.0894, 0.1772, 0.4162], ["O", 0.3256, 0.5366, 0.8439], ["O", 0.9066, 0.5754, 0.6026], ["Mg", 0.0869, 0.6378, 0.7729], ["Hf", 0.1819, 0.4112, 0.7924], ["Mg", 0.4973, 0.4766, 0.6184], ["O", 0.7112, 0.3134, 0.5572], ["Mg", 0.8437, 0.8009, 0.5138], ["O", 0.8587, 0.6403, 0.5006], ["Hf", 0.4383, 0.7091, 0.801], ["Hf", 0.7743, 0.1391, 0.3147], ["O", 0.4881, 0.9674, 0.4226], ["O", 0.8347, 0.7763, 0.3656], ["O", 0.9393, 0.3313, 0.3266], ["O", 0.5954, 0.4173, 0.7859], ["Hf", 0.901, 0.3601, 0.7403], ["O", 0.5211, 0.1401, 0.6622], ["O", 0.0357, 0.4597, 0.8027], ["O", 0.5035, 0.3569, 0.6835], ["O", 0.7679, 0.1523, 0.7062], ["Mg", 0.1117, 0.5913, 0.4359], ["O", 0.7981, 0.8409, 0.5881], ["O", 0.5165, 0.5325, 0.3662], ["O", 0.3567, 0.1389, 0.7472], ["O", 0.9707, 0.0988, 0.5836], ["Mg", 0.0072, 0.8408, 0.7635], ["O", 0.385, 0.4834, 0.4643], ["O", 0.2973, 0.6081, 0.7414], ["Mg", 0.4088, 0.3515, 0.3316], ["Hf", 0.0999, 0.2937, 0.628], ["H", 0.7004, 0.3248, 0.2655], ["H", 0.6775, 0.0347, 0.2217], ["H", 0.4384, 0.1936, 0.2594], ["H", 0.3102, 0.9724, 0.3053], ["H", 0.8785, 0.7911, 0.872], ["H", 0.4225, 0.3353, 0.9029], ["H", 0.7962, 0.5081, 0.8999], ["H", 0.373, 0.4294, 0.8689]]}, "definitions": "The barrier for holes is the channel's valence edge less the insulator's, and that for electrons is the insulator's conduction edge less the channel's. By our own rule, the glass's valence edge passes over one filled level for every 20 anions, which in oxides usually puts it 0.2 to 0.7 eV under the highest, and with nitrogen can put it further. Its conduction edge passes over up to as many empty levels that are spread over fewer than ten atoms.", "run_times": ["r²SCAN and HSE06 on the channel in our DFT code, 2 runs (3 to 12 atoms): 24 to 45 s each on 16 vCPUs (AMD EPYC, Intel Xeon).", "melt, quench and vibrations of the glass with PET-MAD, 6 runs (110 atoms): 1,648 to 2,528 s each on 4 vCPUs (AMD EPYC).", "r²SCAN relaxation of the glass in our DFT code, 6 runs (110 atoms): 123 to 495 s each on 16 vCPUs (AMD EPYC, Intel Xeon).", "levels of the glass in our DFT code, once with HSE06 and twice with dielectric-dependent PBE0, 6 runs (110 atoms): 381 to 506 s each on 16 vCPUs (AMD EPYC).", "melt and quench of the film with PET-MAD, 16 runs (142 atoms): 811 to 3,202 s each on 4 vCPUs (AMD EPYC, Intel Xeon).", "relaxation of the sheet on the film with PET-MAD and D3, 16 runs (178 atoms): 383 to 1,352 s each on 4 vCPUs (AMD EPYC).", "r²SCAN+rVV10 relaxation of the stack in our DFT code, 16 runs (178 atoms): 99 to 812 s each on 16 vCPUs (AMD EPYC, Intel Xeon)."]}